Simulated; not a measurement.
{"formula": "VRuPt2", "space_group": "P4/mmm", "property": "electric field gradients and quadrupole couplings", "method": {"name": "r²SCAN", "program": "dft", "known_error": "These runs use the DFT code's usual PAW data, as the ground state did."}, "notes": ["The gradients are for atoms at rest. Vzz is the tensor's principal value of largest size. A coupling is the size of eQVzz/h, for the isotope's tabulated quadrupole moment Q (Stone, IAEA, INDC(NDS)-0833, 2021).", "Spin–orbit coupling is left out, which can move the gradients at and beside Pt. In our tests it moved some heavy elements' by next to nothing, and Bi's in Bi₂Se₃ by over half.", "We haven't compared a gradient at Pt with measurement, so the known error doesn't cover it.", "The gradients are those of the magnetic state, whose order, uneven filling of the orbitals or slight distortion can give a site a gradient or an asymmetry that the structure's symmetry forbids. Where it makes a site's atoms differ, the largest is given. An NQR line leaves out the hyperfine field of that order, which would split it.", "The remaining notes are on the crystal's structure and ground state.", "r²SCAN can give a metal moments that are too large, or that the real one lacks, and can choose the wrong order."], "caution": "Some of these results are doubtful; see the notes after them.", "structure": {"cell": {"a": 3.794, "c": 3.955}, "sites": [["V", "1a", 0, 0, 0], ["Ru", "1c", 0.5, 0.5, 0], ["Pt", "2e", 0, 0.5, 0.5]], "relaxed_in": "r²SCAN", "starting_structure": "a calculated one from the Alexandria database"}, "values": {"sites": {"V": {"Vzz_1e21_V_per_m2": -1.15, "asymmetry": 0.0, "isotope": "51V", "quadrupole_coupling_size_MHz": 1.45, "highest_NQR_line_MHz": 0.31}, "Ru": {"Vzz_1e21_V_per_m2": -2.99, "asymmetry": 0.0, "isotope": "101Ru", "quadrupole_coupling_size_MHz": 33.3, "highest_NQR_line_MHz": 9.99}, "Pt": {"Vzz_1e21_V_per_m2": 4.95, "asymmetry": 0.19, "Vzz_axis": "at right angles to c"}}}, "ground_state": {"method": "r²SCAN", "program": "dft", "energy_above_hull_meV_per_atom": 28, "magnetic_order": "ferrimagnetic"}, "notes_on_the_results": {"notes": ["By Löwdin's projections in the DFT code, Pt's d orbitals hold 8.84 electrons, and dxy + dx²−y² − (dxz + dyz)/2 − dz² is −0.02, with z along the axis of Vzz. These counts move charge from anions to cations, so they compare only between sites with like neighbours, and to about 0.03 electron. A positive imbalance makes Vzz more positive, but uneven p orbitals, which aren't counted, often outweigh it.", "The gradient at Pt is what is left of large parts that cancel.", "At V and Ru, a coarser mesh of k-points may change the gradient by up to a quarter, or by 0.04 × 10²¹ V/m² where it is small."]}, "run_times": {"this_property": ["r²SCAN single point with electric field gradients (4 atoms, 17,100 k-points, spin-polarised): 2.1 min on 16 vCPUs (Intel Xeon).", "r²SCAN single point with electric field gradients on a coarser k-mesh as a check (4 atoms, 6,750 k-points, spin-polarised): 1.9 min on 4 vCPUs (Intel Xeon).", "r²SCAN single point (4 atoms, 3,564 k-points, spin-polarised): 82 s on 4 vCPUs (AMD EPYC).", "Together these used 47 vCPU-minutes."]}}